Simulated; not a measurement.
{"formula": "C6H4CuN4O2", "space_group": "P2_1/c", "property": "electric field gradients and quadrupole couplings", "method": {"name": "r²SCAN+rVV10", "program": "dft", "known_error": "In our tests on 74 crystals, none a known magnet or with a U, 83 quadrupole couplings lay typically 10% from the measured ones, but small ones can be far off, and in four salts with nearly degenerate d orbitals Fe's Mössbauer splittings were mostly 1.6 to 3 times too large."}, "notes": ["The gradients are for atoms at rest. Vzz is the tensor's principal value of largest size. A coupling is the size of eQVzz/h, for the isotope's tabulated quadrupole moment Q (Stone, IAEA, INDC(NDS)-0833, 2021). A site's number counts its element's sites in the structure's order.", "The gradients are those of the magnetic state, whose order, uneven filling of the orbitals or slight distortion can give a site a gradient or an asymmetry that the structure's symmetry forbids. Where it makes a site's atoms differ, the largest is given. An NQR line leaves out the hyperfine field of that order, which would split it.", "Our tests had no ²H, and no ¹⁴N in a molecule. Where water or a CH₃, NH₃ or NH₄ group turns, a measured coupling is an average, and can be far smaller.", "The remaining notes are on the crystal's structure and ground state.", "r²SCAN makes azides too stable beside N₂. So an azide can seem stable though the real one would release energy by giving off N₂.", "Without a U, the gap in r²SCAN+rVV10 of a compound with moments on an open d shell can be several times too narrow.", "r²SCAN+rVV10 can choose the wrong magnetic order, or give one to a crystal that really has none."], "caution": "Some of these results are doubtful; see the notes after them.", "values": {"sites": {"Cu": {"Vzz_1e21_V_per_m2": -12.2, "asymmetry": 0.52, "Vzz_axis": "at 83° to its shortest bond (to O)", "isotope": "63Cu", "quadrupole_coupling_size_MHz": 65.1, "highest_NQR_line_MHz": 34.0}, "C1": {"Vzz_1e21_V_per_m2": 4.37, "asymmetry": 0.06}, "C2": {"Vzz_1e21_V_per_m2": 2.83, "asymmetry": 0.06}, "C3": {"Vzz_1e21_V_per_m2": 3.04, "asymmetry": 0.89}, "C4": {"Vzz_1e21_V_per_m2": 3.32, "asymmetry": 0.88}, "C5": {"Vzz_1e21_V_per_m2": 2.34, "asymmetry": 0.37}, "C6": {"Vzz_1e21_V_per_m2": 3.48, "asymmetry": 0.34}, "O1": {"Vzz_1e21_V_per_m2": -13.9, "asymmetry": 0.42, "isotope": "17O", "quadrupole_coupling_size_MHz": 8.63, "highest_NQR_line_MHz": 2.51}, "O2": {"Vzz_1e21_V_per_m2": 10.3, "asymmetry": 0.85, "isotope": "17O", "quadrupole_coupling_size_MHz": 6.38, "highest_NQR_line_MHz": 1.73}, "N1": {"Vzz_1e21_V_per_m2": -5.21, "asymmetry": 0.06, "isotope": "14N", "quadrupole_coupling_size_MHz": 2.58, "highest_NQR_line_MHz": 1.97}, "N2": {"Vzz_1e21_V_per_m2": 7.12, "asymmetry": 0.36, "isotope": "14N", "quadrupole_coupling_size_MHz": 3.52, "highest_NQR_line_MHz": 2.95}, "N3": {"Vzz_1e21_V_per_m2": -0.59, "asymmetry": 0.18, "isotope": "14N", "quadrupole_coupling_size_MHz": 0.293, "highest_NQR_line_MHz": 0.233}, "N4": {"Vzz_1e21_V_per_m2": -2.82, "asymmetry": 0.76, "isotope": "14N", "quadrupole_coupling_size_MHz": 1.39, "highest_NQR_line_MHz": 1.31}, "H1": {"Vzz_1e21_V_per_m2": 2.85, "asymmetry": 0.02, "isotope": "2H", "quadrupole_coupling_size_MHz": 0.197, "highest_NQR_line_MHz": 0.149}, "H2": {"Vzz_1e21_V_per_m2": 2.88, "asymmetry": 0.05, "isotope": "2H", "quadrupole_coupling_size_MHz": 0.199, "highest_NQR_line_MHz": 0.152}, "H3": {"Vzz_1e21_V_per_m2": 2.82, "asymmetry": 0.09, "isotope": "2H", "quadrupole_coupling_size_MHz": 0.195, "highest_NQR_line_MHz": 0.15}, "H4": {"Vzz_1e21_V_per_m2": 2.75, "asymmetry": 0.04, "isotope": "2H", "quadrupole_coupling_size_MHz": 0.19, "highest_NQR_line_MHz": 0.145}}}, "structure": {"cell": {"a": 4.813, "b": 13.8, "c": 11.606, "beta": 114.17}, "sites": [["Cu", "4e", 0.0845, 0.091, 0.4426], ["C", "4e", 0.0078, 0.6581, 0.471], ["C", "4e", 0.1774, 0.0842, 0.1008], ["C", "4e", 0.1903, 0.0675, 0.2203], ["C", "4e", 0.1549, 0.6903, 0.3012], ["C", "4e", 0.1798, 0.7115, 0.4221], ["C", "4e", 0.3845, 0.7092, 0.9986], ["O", "4e", 0.3327, 0.6723, 0.0857], ["O", "4e", 0.4002, 0.1852, 0.5329], ["N", "4e", 0.0296, 0.1204, 0.2686], ["N", "4e", 0.1043, 0.041, 0.6073], ["N", "4e", 0.2089, 0.0791, 0.7095], ["N", "4e", 0.3075, 0.114, 0.8079], ["H", "4e", 0.0223, 0.6738, 0.5646], ["H", "4e", 0.3111, 0.04, 0.0655], ["H", "4e", 0.3338, 0.0117, 0.2814], ["H", "4e", 0.2845, 0.7295, 0.259]], "relaxed_in": "r²SCAN+rVV10", "starting_structure": "a measured one from the Crystallography Open Database"}, "ground_state": {"method": "r²SCAN+rVV10", "program": "dft", "energy_above_hull_meV_per_atom": 313, "magnetic_order": "antiferromagnetic", "kind_of_order_is_decided_in_this_method": false}, "notes_on_the_results": {"notes": ["By Löwdin's projections, Cu's d orbitals hold 9.31 electrons, and dxy + dx²−y² − (dxz + dyz)/2 − dz² is −0.56, with z along the axis of Vzz. These counts move charge from anions to cations, so they compare only between sites with like neighbours, and to about 0.03 electron. A positive imbalance makes Vzz more positive, but uneven p orbitals, which aren't counted, often outweigh it.", "Where the asymmetry is near 1, Vzz's sign and axis say little.", "The remaining notes are on the crystal's structure and ground state.", "The magnetic order is undecided, since the lowest states are too close to rank with confidence.", "The gap depends on the order: in r²SCAN+rVV10 and on the same k-points, another state, with a net moment of 1.0 μB per formula unit, has a gap that is 0.06 eV narrower."]}, "run_times": {"this_property": ["r²SCAN+rVV10 single point with electric field gradients (68 atoms, 56 k-points, spin-polarised): 2.4 min on 16 vCPUs (AMD EPYC).", "r²SCAN+rVV10 single point (68 atoms, 56 k-points, spin-polarised): 2.4 min on 16 vCPUs (AMD EPYC).", "Together these used 76 vCPU-minutes."]}}